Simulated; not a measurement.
{"formula": "Nd3Ni2Sn7", "space_group": "Cmmm", "property": "orbital make-up of the electronic states", "method": {"name": "r²SCAN, with Löwdin's projections of the states", "program": "our DFT code", "known_error": "In our tests on 61 crystals, our DFT code and VASP agreed within 0.05 eV on a centre and 1 point on a share nine times in ten, but another choice of orbitals often changes a share by 10 to 60% of itself, and typically moves a centre by 0.1 eV, or by 0.3 for an early metal's d and 0.7 for a metal's p."}, "notes": ["Our DFT code projects the states on free atoms' orbitals, made orthogonal by Löwdin's method, and our own script averages over energy, so counts and shares are approximate.", "A shell's centre is the mean energy of the middle 80% of its filled states, over all its element's atoms, and its marks are the means around their 10% and 90% points. Its count includes its share of the bonds, so a formally empty shell has one too.", "Energies are from the Fermi level, and states are counted down to −12 eV, or −17 for Nd 5d, Sn 5s and Sn 5p. A shell may have gaps between its marks, so its centre is a mean and needn't be a level. Weight in a distant band can pull a mark far out, and the centre too.", "Densities of states are of both spins, and are converged to about 5%, except beside narrow peaks and in dips. Those at the Fermi level are averaged over about 0.1 eV, so beside a steep edge they take in its tail.", "The rest of the states lies in shells that aren't named, such as most elements' outer s, or in no orbital, as between the atoms. Most metals' empty p shells aren't projected on, so their neighbours' counts and shares take in part of that weight.", "The d shell of Nd is wide enough to take in part of the neighbours' states, so its weight in the filled states and at the Fermi level can be too high.", "These states are calculated without spin–orbit coupling, which would split Sn 5p.", "The remaining notes are on the crystal's structure and ground state.", "Nd is calculated as trivalent, with its 4f electrons held in the core, so their moment and levels are left out. Its PAW file is pslibrary's, regenerated with an added f projector that was set by agreement with VASP.", "The ground state's values with spin–orbit coupling are our DFT code's without it, plus the changes that VASP finds in r²SCAN, since our DFT code can't add it with our PAW files that hold 4f electrons in the core."], "structure": {"cell": {"a": 4.591, "b": 27.448, "c": 4.571}, "sites": [["Nd", "2a", 0, 0, 0], ["Nd", "4j", 0, 0.3148, 0.5], ["Ni", "4i", 0, 0.1283, 0], ["Sn", "2c", 0.5, 0, 0.5], ["Sn", "4i", 0, 0.2184, 0], ["Sn", "4i", 0, 0.4096, 0], ["Sn", "4j", 0, 0.0901, 0.5]], "relaxed_in": "r²SCAN", "starting_structure": "a calculated one from the Materials Project"}, "values": {"filled_shells": {"Nd 5d": {"electrons_per_atom": 2.3, "centre_eV": -2.42, "lower_mark_eV": -7.3, "upper_mark_eV": -0.4}, "Ni 3d": {"electrons_per_atom": 9.0, "centre_eV": -2.23, "lower_mark_eV": -3.3, "upper_mark_eV": -1.1}, "Sn 5s": {"electrons_per_atom": 1.4, "centre_eV": -7.62, "lower_mark_eV": -9.9, "upper_mark_eV": -3.3}, "Sn 5p": {"electrons_per_atom": 2.7, "centre_eV": -3.09, "lower_mark_eV": -7.1, "upper_mark_eV": -0.9}}, "states_at_the_fermi_level_per_eV_per_atom": 0.29, "mean_states_per_eV_per_atom_in_ranges_from_the_fermi_level": {"−1.5 to 0 eV": 0.54, "−0.3 to 0 eV": 0.37, "0 to 0.3 eV": 0.28, "0 to 1.5 eV": 0.45}, "shares_at_the_fermi_level_percent": {"Sn 5p": 40, "Nd 5d": 29, "Ni 3d": 17, "Sn 5s": 10, "the rest": 4}, "states_at_the_fermi_level_per_eV_per_atom_of_its_element": {"Nd 5d": 0.33, "Ni 3d": 0.29, "Sn 5s": 0.052, "Sn 5p": 0.2}}, "ground_state": {"method": "r²SCAN", "program": "our DFT code", "energy_above_hull_meV_per_atom": 21, "magnetic_order_without_4f_moments": "none"}, "notes_on_the_results": {"notes": ["Within 1.5 eV of the Fermi level the density of states, per eV and atom and averaged over about 0.1 eV, is highest (0.71) at the lower end of that range. Within 1.5 eV of the Fermi level it is lowest (0.27) at +0.05 eV."]}, "run_times": {"this_property": ["Our DFT code, r²SCAN single point with density of states (12 atoms, 8×8×8 k-mesh, 15×15×15 k-mesh for the density of states): 96 s on 16 vCPUs (AMD EPYC)."]}}